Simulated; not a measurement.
{"formula": "SrCo2Ga2", "space_group": "Fddd", "property": "orbital make-up of the electronic states", "method": {"name": "r²SCAN, with Löwdin's projections of the states", "program": "our DFT code", "known_error": "In our tests on 61 crystals, our DFT code and VASP agreed within 0.05 eV on a centre and 1 point on a share nine times in ten, but another choice of orbitals often changes a share by 10 to 60% of itself, and typically moves a centre by 0.1 eV, or by 0.3 for an early metal's d and 0.7 for a metal's p."}, "notes": ["Our DFT code projects the states on free atoms' orbitals, made orthogonal by Löwdin's method, and our own script averages over energy, so counts and shares are approximate.", "A shell's centre is the mean energy of the middle 80% of its filled states, over all its element's atoms, and its marks are the means around their 10% and 90% points. Its count includes its share of the bonds, so a formally empty shell has one too.", "Energies are from the Fermi level, and states are counted down to −12 eV, or −17 for Ga 4s and Ga 4p. A shell may have gaps between its marks, so its centre is a mean and needn't be a level. Weight in a distant band can pull a mark far out, and the centre too.", "Densities of states are of both spins, and are converged to about 5%, except beside narrow peaks and in dips. Those at the Fermi level are averaged over about 0.1 eV, so beside a steep edge they take in its tail.", "The rest of the states lies in shells that aren't named, such as most elements' outer s, or in no orbital, as between the atoms. Most metals' empty p shells aren't projected on, so their neighbours' counts and shares take in part of that weight.", "The empty d shell of Sr is projected on for the shares, and not for the counts.", "The d shell of Sr is wide enough to take in part of the neighbours' states, so its weight at the Fermi level can be too high.", "The remaining notes are on the crystal's structure and ground state.", "r²SCAN puts the magnetic metals Cr, Fe and Co too low in energy beside many of their compounds, so one that has been made can seem unstable, most of all where that element is among its competing phases.", "r²SCAN can give a metal moments that are too large, or that the real one lacks, and can choose the wrong order."], "values": {"filled_shells": {"Co 3d": {"electrons_per_atom": 7.9, "centre_eV": -1.75, "lower_mark_eV": -3.1, "upper_mark_eV": -0.7}, "Ga 4s": {"electrons_per_atom": 1.4, "centre_eV": -6.46, "lower_mark_eV": -8.2, "upper_mark_eV": -3.1}, "Ga 4p": {"electrons_per_atom": 2.5, "centre_eV": -2.37, "lower_mark_eV": -5.3, "upper_mark_eV": -0.7}}, "states_at_the_fermi_level_per_eV_per_atom": 0.24, "mean_states_per_eV_per_atom_in_ranges_from_the_fermi_level": {"−1.5 to 0 eV": 1.14, "−0.3 to 0 eV": 0.38, "0 to 0.3 eV": 0.37, "0 to 1.5 eV": 0.63}, "shares_at_the_fermi_level_percent": {"Co 3d": 55, "Ga 4p": 27, "Sr 4d": 8, "Ga 4s": 3, "the rest": 8}, "states_at_the_fermi_level_per_eV_per_atom_of_its_element": {"Sr 4d": 0.099, "Co 3d": 0.33, "Ga 4s": 0.016, "Ga 4p": 0.17}}, "structure": {"origin_choice": 2, "cell": {"a": 5.693, "b": 9.903, "c": 13.29}, "sites": [["Sr", "8a", 0.125, 0.125, 0.125], ["Co", "16g", 0.125, 0.125, 0.5056], ["Ga", "16f", 0.125, 0.4479, 0.125]], "relaxed_in": "r²SCAN", "starting_structure": "a calculated one from the Alexandria database"}, "ground_state": {"method": "r²SCAN", "program": "our DFT code", "energy_above_hull_meV_per_atom": 215, "magnetic_order": "antiferromagnetic"}, "notes_on_the_results": {"notes": ["Within 1.5 eV of the Fermi level the density of states, per eV and atom and averaged over about 0.1 eV, is highest (1.79) at −1.00 eV. It stays above half of that from −2.68 to −0.48 eV, which reaches beyond those 1.5 eV. Within 1.5 eV of the Fermi level it is lowest (0.23) at −0.05 eV."]}, "run_times": {"this_property": ["Our DFT code, r²SCAN single point with density of states, 2 runs (10 atoms, 8×8×8 k-mesh, 14×14×14 k-mesh for the density of states, spin-polarised): 4.0 to 4.5 min each on 16 vCPUs (Intel Xeon).", "Of these, the runs added for the analysis of the shells (methods run: r²SCAN) used 64 vCPU-minutes.", "Of these, the runs added for the analysis of the Fermi level (methods run: r²SCAN) used 71 vCPU-minutes.", "A calculation may also rest on runs that weren't added for it."]}}